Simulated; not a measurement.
{"film": "amorphous SrTiO₃", "guest": "Pt", "method": "Plane-wave PAW DFT in our DFT code, at Γ, in fixed periodic cells with one added atom of the guest. Many starts were proposed by a learned potential, and r²SCAN found every structure here, with a cutoff of 330 eV, coarse grids and a held total spin. Energies are single points at those structures, with a free spin and the program's search for lower electronic states, in r²SCAN, r²SCAN+rVV10 and PBEsol at 570 eV, and in HSE06 and DD-PBE0 at 510 eV. (The cutoffs are smooth, and the program's warnings quote their upper ends, 10% higher.) Another method may prefer another site, spin or path than r²SCAN's. DD-PBE0 is PBE0 with 1/ε∞ of exact exchange, here 0.26. A full shell with a wide gap was tested for a magnetic state only in r²SCAN. There is no spin–orbit coupling, and no thermal or zero-point term. A cell's highest filled and lowest empty Kohn–Sham levels are given where they lie at the guest, shifted for its images, which can put them outside the gap.", "cells": "The film is modelled by 6 periodic cells, with no surface, which were chosen from 8 for a low energy and a wide gap. First the learned potential PET-MAD-S 1.6 quenched them from the melt at a median rate of about 60 K/ps, with springs to keep hot anions from pairing. r²SCAN, in an earlier build of our DFT code, then aged each by keeping whichever of over 100 local disturbances lowered it, and r²SCAN+rVV10 relaxed it to zero stress. This record uses 2 of them.", "check_against_measurements": "We found no measured energy of solution or charge level to check these against. Ten ions' bonds in silica, two silicate glasses and As₂Se₃ were a mean of 3.7% from those in X-ray absorption, and mostly too long, which missed our mark of 3%. The measured ions have compensating charges nearby, which these lack, and six are in a glass of another composition.", "known_errors": "Cells scatter by a median 0.14 eV, and in 10 trials another seed's first search moved the stablest energy by a mean of 0.15 eV (each about 6% of a typical one), and at worst by 0.65 eV. In cells four times as large, 9 energies at charge +1 moved by a mean of 0.02 eV (about 1%), 16 at +2 by 0.10 eV (2%), and 10 at higher charges by 0.25 eV (5%), and at worst by 0.53 eV. About a tenth of charged sites have a potential that is centred away from the guest, and can be further off. VASP's r²SCAN, at the same structures, differed from 21 energies of solution by a mean of 0.04 eV (1.5%). A search twice as hard found a site over 0.1 eV lower for 16 of 81 charges, and ended that much higher for 3. Real films have rarer and deeper sites, and other defects, than a few small cells do, and their density may differ.", "film_alone": {"atoms_in_a_cell": {"O": 63, "Sr": 21, "Ti": 21}, "density_g_per_cm3": 4.22, "r²SCAN_permittivity_at_Γ_as_a_median_of_three_cells": {"static": 15.32, "optical": 3.8}, "gap_at_Γ_eV": {"r²SCAN": 3.57, "r²SCAN+rVV10": 3.56, "PBEsol": 3.17, "HSE06": 4.8, "DD-PBE0": 5.67}}, "definitions": "An energy of solution is that of moving one atom from its own crystal (fcc Pt, relaxed in each semilocal method on a dense mesh), or from the vacuum, to the lowest site found in a cell. Any electrons go to or from the middle of that method's gap. A real contact sets another Fermi level, and each eV higher adds the charge × 1 eV, so a negative energy needn't mean that the metal dissolves. A charge is the whole cell's, and needn't be the guest's oxidation state. Its images are corrected by Kumagai and Oba's scheme. Charges from −1 to +4 were tried. A learned potential relaxed over 100 starts in a cell, in its voids and its bonds, and at each charge r²SCAN relaxed the lowest few and some others. In cell 1 r²SCAN also started from low sites found there for Mo, Au and Zn. In cell 2 r²SCAN also started from low sites found there for Ni, Rh and Au. The guest replaces no atom, so a slow reaction with the film could end lower. A charge has values only if r²SCAN leaves no loose electron, hole or spin in the film in at least half of the cells, though the film's own bonds may take up or give a pair of electrons. A level under 0 or over the gap lies in a band. Two of the film's atoms count as bonded up to 0.33 Å over their covalent radii's sum, unless both are Si, Ge, B or P and they share two or more N, O or C neighbours. A bond is listed as broken or made only if their distance also changes by over 0.5 Å, and a metal's contacts with metals, Si or Ge aren't listed.", "stablest_charge_at_mid-gap": {"r²SCAN": "+2", "r²SCAN+rVV10": "+2", "PBEsol": "+2", "HSE06": "+2", "DD-PBE0": "+2"}, "its_mean_energy_of_solution_eV": {"from_its_crystal": {"r²SCAN": 1.37, "r²SCAN+rVV10": 1.33, "PBEsol": 1.52}, "from_the_free_atom": {"r²SCAN": -4.3, "r²SCAN+rVV10": -4.78, "PBEsol": -4.89, "HSE06": -3.88, "DD-PBE0": -3.9}}, "references'_moments_μB": {"the_free_atom": 2.0}, "mean_charge_levels_over_the_valence_edge_eV": {"r²SCAN": {"+4/+2": 0.88, "+2/0": 1.94}, "r²SCAN+rVV10": {"+4/+2": 0.89, "+2/0": 1.94}, "PBEsol": {"+4/+2": 0.71, "+2/0": 1.69}, "HSE06": {"+4/+2": 1.48, "+2/0": 2.72}, "DD-PBE0": {"+4/+2": 1.91, "+2/0": 3.18}}, "methods_agree_on": {"the_stablest_charge": true, "the_sign_from_its_crystal": true, "the_sign_from_the_free_atom": true}, "by_charge": {"0": {"mean_from_its_crystal_eV": {"r²SCAN": 1.69, "r²SCAN+rVV10": 1.65, "PBEsol": 1.73}, "mean_from_the_free_atom_eV": {"r²SCAN": -3.98, "r²SCAN+rVV10": -4.46, "PBEsol": -4.69, "HSE06": -3.23, "DD-PBE0": -3.22}, "r²SCAN_lowest_sites": {"cell 1": {"from_its_crystal_eV": 1.74, "film's_bonds_changed": {"broken": {"Sr–O": 1}, "made": {"Sr–O": 1}}, "neighbours_Å": "O 2.03, O 2.05, Sr 3.03, Sr 3.05, Sr 3.22, Sr 3.23", "guest's_Bader_charge_e": -0.18, "cell's_moment_μB": 0, "highest_filled_level": {"over_the_film's_valence_edge_eV": 1.16, "share_on_the_guest": 0.69}, "atoms_within_3.6_Å_of_the_guest_xyz": "O -1.10 1.60 -0.59; O 1.24 -1.51 0.63; Ti 2.24 -0.32 1.72; Sr 0.24 2.42 1.80; Sr 2.56 -0.63 -1.55; O 1.06 0.84 -2.90; O 3.08 0.72 0.51; O -1.65 1.24 2.45; Sr -0.69 -3.05 0.71; Sr -1.27 -0.42 -2.93; Sr -3.07 0.06 0.99; O -1.92 -1.63 2.33; O 1.47 0.66 3.04; O -3.20 -1.05 -1.20"}, "cell 2": {"from_its_crystal_eV": 1.63, "film's_bonds_changed": {"broken": {"Sr–O": 3}, "made": {"Sr–O": 1}}, "neighbours_Å": "O 1.96, O 2.04, Ti 2.56, Sr 3.11, Sr 3.39", "guest's_Bader_charge_e": -0.21, "cell's_moment_μB": 0, "highest_filled_level": {"over_the_film's_valence_edge_eV": 0.83, "share_on_the_guest": 0.62}, "atoms_within_3.6_Å_of_the_guest_xyz": "O 1.26 1.35 -0.65; O -0.73 -1.48 1.20; Ti 1.00 -1.07 2.10; O 2.14 -1.88 0.97; Sr 2.72 -0.74 -1.28; Sr -2.02 2.26 -0.71; Ti -2.59 -0.96 1.44; O -2.75 0.85 1.34; Sr -0.46 -3.18 -0.66; O -0.59 1.83 -2.67; O 2.13 0.40 2.48; Ti 1.09 2.27 -2.22; Sr -0.73 -0.52 -3.27"}}}, "+1": {"mean_from_its_crystal_eV": {"r²SCAN": 2.09, "r²SCAN+rVV10": 2.04, "PBEsol": 2.24}, "mean_from_the_free_atom_eV": {"r²SCAN": -3.58, "r²SCAN+rVV10": -4.07, "PBEsol": -4.18, "HSE06": -2.97, "DD-PBE0": -2.98}, "r²SCAN_lowest_sites": {"cell 1": {"from_its_crystal_eV": 1.98, "charge_correction_in_that_eV": 0.07, "film's_bonds_changed": {"broken": {"Sr–O": 2}, "made": {"Sr–O": 2}}, "neighbours_Å": "O 2.00, O 2.00, O 2.31, Sr 2.99, Sr 3.60", "guest's_Bader_charge_e": 0.27, "cell's_moment_μB": 1.0, "guest's_Hirshfeld_moment_μB": 0.63, "highest_filled_level": {"over_the_film's_valence_edge_eV": 0.91, "share_on_the_guest": 0.57}, "lowest_empty_level": {"over_the_film's_valence_edge_eV": 2.23, "share_on_the_guest": 0.57}, "atoms_within_3.6_Å_of_the_guest_xyz": "O 0.33 1.45 -1.33; O -0.39 -1.38 1.39; O -0.89 -1.66 -1.34; Sr -2.15 2.01 0.53; Ti -0.38 -0.52 2.98; Sr 0.75 -0.56 -2.91; Ti -2.37 -0.69 -1.89; Ti 1.86 2.44 -0.64; Sr 1.05 -2.97 -0.06; O 1.34 2.69 1.03; O -1.50 1.01 2.65; O 3.19 1.11 -0.64; O -3.35 0.30 -0.75; O 1.09 0.50 3.30"}, "cell 2": {"from_its_crystal_eV": 2.19, "charge_correction_in_that_eV": 0.05, "film's_bonds_changed": {"broken": {"Sr–O": 4, "Ti–O": 1}, "made": {"Sr–O": 3}}, "neighbours_Å": "O 1.95, O 2.12, O 2.21, Sr 2.99, Sr 3.56", "guest's_Bader_charge_e": 0.25, "cell's_moment_μB": 1.0, "guest's_Hirshfeld_moment_μB": 0.61, "highest_filled_level": {"over_the_film's_valence_edge_eV": 0.68, "share_on_the_guest": 0.48}, "lowest_empty_level": {"over_the_film's_valence_edge_eV": 2.04, "share_on_the_guest": 0.56}, "atoms_within_3.6_Å_of_the_guest_xyz": "O 1.64 0.74 -0.76; O -1.97 0.32 0.71; O -0.40 -1.87 1.11; Ti 1.29 -1.42 1.97; Sr -1.66 2.21 -1.14; Ti -2.29 -1.42 1.30; O -0.20 1.40 -2.87; Ti 1.47 1.79 -2.33; O 2.35 -2.21 0.75; O 2.44 0.04 2.34; Sr -0.44 -0.93 -3.41; O 0.81 2.48 2.42; O 0.06 -0.14 3.56"}}}, "+2": {"mean_from_its_crystal_eV": {"r²SCAN": 1.37, "r²SCAN+rVV10": 1.33, "PBEsol": 1.52}, "mean_from_the_free_atom_eV": {"r²SCAN": -4.3, "r²SCAN+rVV10": -4.78, "PBEsol": -4.89, "HSE06": -3.88, "DD-PBE0": -3.9}, "r²SCAN_lowest_sites": {"cell 1": {"from_its_crystal_eV": 0.95, "charge_correction_in_that_eV": 0.19, "film's_bonds_changed": {"broken": {"Sr–O": 9}, "made": {"Sr–O": 6}}, "neighbours_Å": "O 2.01, O 2.03, O 2.06, O 2.09", "guest's_Bader_charge_e": 0.79, "cell's_moment_μB": 0, "highest_filled_level": {"over_the_film's_valence_edge_eV": 0.77, "share_on_the_guest": 0.58}, "atoms_within_3.6_Å_of_the_guest_xyz": "O 0.05 -0.92 -1.79; O 1.83 -0.74 0.49; O -1.85 0.43 -0.81; O -0.12 0.80 1.92; Ti -1.45 0.19 -2.69; Ti 1.96 -2.49 -0.22; Sr -1.64 -2.62 -0.91; O 0.42 -3.23 0.33; Ti -0.77 -0.43 3.16; O -1.71 -1.72 2.38; Ti 1.59 -0.35 -3.01"}, "cell 2": {"from_its_crystal_eV": 1.78, "charge_correction_in_that_eV": 0.21, "film's_bonds_changed": {"broken": {"Sr–O": 4}, "made": {"Sr–O": 2}}, "neighbours_Å": "O 2.02, O 2.02, O 2.03, O 2.05", "guest's_Bader_charge_e": 0.7, "cell's_moment_μB": 0, "highest_filled_level": {"over_the_film's_valence_edge_eV": 0.01, "share_on_the_guest": 0.47}, "atoms_within_3.6_Å_of_the_guest_xyz": "O 1.80 0.91 -0.04; O -0.05 -1.25 1.59; O -0.17 1.29 -1.55; O -1.90 -0.76 0.06; Ti -1.97 -0.65 1.94; Sr -1.75 2.35 0.07; Sr -0.41 -0.74 -2.95; Ti 1.70 2.02 -1.59; Ti 1.56 -1.13 2.57; O -2.06 1.08 2.26; Sr 0.13 -3.24 -0.28; Sr 3.26 -0.93 -0.83; O 2.63 -1.93 1.36; O 2.00 0.61 -2.92"}}}, "+3": {"mean_from_its_crystal_eV": {"r²SCAN": 2.65, "r²SCAN+rVV10": 2.62, "PBEsol": 2.85}, "mean_from_the_free_atom_eV": {"r²SCAN": -3.02, "r²SCAN+rVV10": -3.49, "PBEsol": -3.56, "HSE06": -2.58, "DD-PBE0": -2.6}, "r²SCAN_lowest_sites": {"cell 1": {"from_its_crystal_eV": 2.04, "charge_correction_in_that_eV": 0.62, "film's_bonds_changed": {"broken": {"Sr–O": 9}, "made": {"Sr–O": 6}}, "neighbours_Å": "O 1.96, O 1.98, O 1.99, O 1.99", "guest's_Bader_charge_e": 1.14, "cell's_moment_μB": 1.0, "guest's_Hirshfeld_moment_μB": 0.56, "highest_filled_level": {"over_the_film's_valence_edge_eV": -0.06, "share_on_the_guest": 0.48}, "lowest_empty_level": {"over_the_film's_valence_edge_eV": 0.52, "share_on_the_guest": 0.53}, "atoms_within_3.6_Å_of_the_guest_xyz": "O 1.78 -0.71 0.38; O 0.08 -0.88 -1.77; O -0.14 0.80 1.81; O -1.75 0.51 -0.80; Ti -1.43 0.19 -2.73; Ti -0.77 -0.44 3.12; Ti 1.98 -2.55 -0.31; O 0.43 -3.23 0.27; Sr -1.64 -2.70 -1.03; O -1.70 -1.72 2.35; Ti 1.63 -0.38 -3.10"}, "cell 2": {"from_its_crystal_eV": 3.26, "charge_correction_in_that_eV": 0.75, "film's_bonds_changed": {"made": {"Sr–O": 1}}, "neighbours_Å": "O 1.98, O 1.99, O 2.07, O 2.09, O 2.26", "guest's_Bader_charge_e": 1.15, "cell's_moment_μB": 1.0, "guest's_Hirshfeld_moment_μB": 0.56, "highest_filled_level": {"over_the_film's_valence_edge_eV": -0.38, "share_on_the_guest": 0.42}, "lowest_empty_level": {"over_the_film's_valence_edge_eV": 1.11, "share_on_the_guest": 0.52}, "atoms_within_3.6_Å_of_the_guest_xyz": "O 0.43 -1.40 -1.33; O -1.12 -1.19 1.13; O -0.46 1.20 1.63; O 0.76 1.18 -1.55; O 1.64 -0.62 1.44; Ti 0.20 -0.87 2.69; Ti 1.24 -0.36 -2.66; Ti -2.32 0.39 1.81; O -2.88 1.25 0.23; Sr -0.30 3.17 0.15"}}}, "+4": {"mean_from_its_crystal_eV": {"r²SCAN": 3.18, "r²SCAN+rVV10": 3.11, "PBEsol": 3.27}, "mean_from_the_free_atom_eV": {"r²SCAN": -2.49, "r²SCAN+rVV10": -3.0, "PBEsol": -3.15, "HSE06": -2.03, "DD-PBE0": -2.05}, "r²SCAN_lowest_sites": {"cell 1": {"from_its_crystal_eV": 2.52, "charge_correction_in_that_eV": 0.77, "film's_bonds_changed": {"broken": {"Sr–O": 47, "Ti–O": 14}, "made": {"Sr–O": 43, "Ti–O": 16}}, "neighbours_Å": "O 1.98, O 2.01, O 2.02, O 2.03, O 2.07, O 2.10", "guest's_Bader_charge_e": 1.56, "cell's_moment_μB": 0, "highest_filled_level": {"over_the_film's_valence_edge_eV": -0.2, "share_on_the_guest": 0.33}, "lowest_empty_level": {"over_the_film's_valence_edge_eV": 2.5, "share_on_the_guest": 0.31}, "atoms_within_3.6_Å_of_the_guest_xyz": "O -1.44 -0.58 1.23; O 1.39 -0.47 1.38; O -0.24 1.73 1.02; O -1.26 0.39 -1.55; O 0.09 -1.98 -0.59; O 1.47 0.41 -1.45; Ti 1.62 -1.61 -1.48; Ti -0.96 0.52 2.87; Sr -2.38 -1.87 -1.24; Sr -0.98 3.07 -0.96; Sr 2.09 1.76 2.12; Sr -0.43 -2.76 2.16; Ti 0.80 0.72 -3.39"}, "cell 2": {"from_its_crystal_eV": 3.83, "charge_correction_in_that_eV": 1.1, "film's_bonds_changed": {"broken": {"Sr–O": 5, "Ti–O": 4}, "made": {"Sr–O": 5, "Ti–O": 3}}, "neighbours_Å": "O 1.96, O 2.01, O 2.02, O 2.05, O 2.06, O 2.06", "guest's_Bader_charge_e": 1.54, "cell's_moment_μB": 0, "highest_filled_level": {"over_the_film's_valence_edge_eV": -0.52, "share_on_the_guest": 0.38}, "lowest_empty_level": {"over_the_film's_valence_edge_eV": 2.33, "share_on_the_guest": 0.31}, "atoms_within_3.6_Å_of_the_guest_xyz": "O 0.79 -1.17 -1.37; O 1.14 -0.88 1.40; O 1.50 1.33 -0.27; O -0.45 0.93 -1.77; O -0.90 1.02 1.55; O -1.50 -1.24 0.70; Ti -0.38 -1.12 2.56; Ti 0.77 -0.15 -3.03; Ti -2.78 0.17 1.51; Sr -1.27 2.90 0.07; Sr 3.16 -0.44 -0.52; Ti 1.24 2.40 -1.86; Sr 1.79 1.47 2.37; O -3.38 1.15 -0.01"}}}}, "charges_with_no_value": {"−1": "In r²SCAN an electron lies in the film, away from the guest, in most or all of the cells."}, "doubts": ["Some of these results are doubtful; see the notes after them."], "notes_on_the_results": {"doubts": ["At charge +4, the cells' sites rank quite differently in PBEsol than in r²SCAN, so the mean there is probably too high, and its levels unsure."]}, "run_times": ["the guest's starting places, by geometry alone, 2 runs: 5 to 6 s each on 4 vCPUs (AMD EPYC 9755).", "relaxations with a learned potential, and not DFT, 24 runs (106 atoms): 3 to 16 s each on one shared H100.", "relaxations at each charge, in r²SCAN at the searches' cutoff, in our DFT code, 2 runs (106 atoms): 220 to 262 s each on one H100.", "relaxations at each charge, in r²SCAN at the searches' cutoff, in our DFT code, 11 runs (106 atoms): 538 to 2,231 s each on 4 vCPUs (AMD EPYC 9755).", "relaxations of the film with the guest taken out, in r²SCAN at the searches' cutoff, in our DFT code, 3 runs (105 atoms): 602 to 980 s each on 4 vCPUs (AMD EPYC 9755).", "single points in r²SCAN, with the search for lower states, in our DFT code, 2 runs (105 atoms): 88 to 107 s each on 8 vCPUs (AMD EPYC 9755).", "single points in r²SCAN, then r²SCAN+rVV10, then PBEsol, with the search for lower states, in our DFT code, 12 runs (105 to 106 atoms): 117 to 422 s each on 8 vCPUs (AMD EPYC, AMD EPYC 9755).", "single points in HSE06, then DD-PBE0, with the search for lower states, in our DFT code, 2 runs (105 atoms): 17 to 21 s each on one H200.", "single points in HSE06, then DD-PBE0, with the search for lower states, in our DFT code, 10 runs (106 atoms): 29 to 61 s each on one H100.", "the free atom in r²SCAN, in our DFT code (1 atoms): 597 s on 8 vCPUs (Intel Xeon).", "the free atom in r²SCAN+rVV10, in our DFT code (1 atoms): 1,055 s on 8 vCPUs (Intel Xeon).", "the free atom in PBEsol, in our DFT code (1 atoms): 42 s on 8 vCPUs (AMD EPYC).", "the free atom in HSE06, in our DFT code (1 atoms): 280 s on 8 vCPUs (Intel Xeon).", "the free atom in DD-PBE0, in our DFT code (1 atoms): 103 s on 8 vCPUs (AMD EPYC 9755).", "the guest's own crystal, relaxed in r²SCAN, in our DFT code (1 atoms): 18 s on 8 vCPUs (Intel Xeon).", "the guest's own crystal, relaxed in r²SCAN+rVV10, in our DFT code (1 atoms): 19 s on 8 vCPUs (Intel Xeon).", "the guest's own crystal, relaxed in PBEsol, in our DFT code (1 atoms): 13 s on 8 vCPUs (Intel Xeon)."]}